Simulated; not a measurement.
{"formula": "Ba2Ca(BO3)2", "space_group": "C2/m", "property": "shifts of the vibrations at Γ with pressure", "method": {"name": "harmonic modes at Γ, from force constants by perturbation theory in r²SCAN, in cells with 2% less and more volume, with the shape and atoms relaxed", "program": "The DFT code, with our own scripts for the modes and their slopes", "known_error": "In our tests on 14 insulators without moments, half of 62 measured slopes, all under 10 cm⁻¹ per GPa, were met within 0.4, and nine in ten within 1.1."}, "notes": ["A Grüneisen parameter is −d ln ν/d ln V, and a slope is that times the frequency over the bulk modulus, both at zero pressure and 0 K.", "In our tests, two codes' Grüneisen parameters differed by up to 0.15 for lines above 170 cm⁻¹, and mostly by up to 0.4 for those from 90 to 150, and none under 90 was compared. For a line near 90 cm⁻¹ that pressure softens fast, they were −5.9 and −4.4.", "Polar modes are taken at their transverse frequencies.", "The cell's angles change too, so the axes' changes needn't add up to the volume's.", "The remaining notes are on the crystal's structure and ground state.", "The gap in r²SCAN is typically 20 to 30% too narrow, by our tests."], "values": {"highest_mode_slope_cm-1_per_GPa": 5.7, "highest_mode_gruneisen_parameter": 0.37, "least_gruneisen_parameter_of_modes_from_50_cm-1": -0.15, "modes": [{"frequency_cm-1": 78, "symmetry": "Ag", "allowed_in": "Raman", "gruneisen_parameter": 2.0, "slope_cm-1_per_GPa": 2.0, "kinetic_energy_and_motion": "Ba 82%, O 16%"}, {"frequency_cm-1": 79, "symmetry": "Bg", "allowed_in": "Raman", "gruneisen_parameter": 4.2, "slope_cm-1_per_GPa": 4.2, "kinetic_energy_and_motion": "Ba 64%, O 32%"}, {"frequency_cm-1": 109, "symmetry": "Ag", "allowed_in": "Raman", "gruneisen_parameter": 1.3, "slope_cm-1_per_GPa": 1.8, "kinetic_energy_and_motion": "Ba 84%"}, {"frequency_cm-1": 114, "symmetry": "Bu", "allowed_in": "infrared", "gruneisen_parameter": 3.6, "slope_cm-1_per_GPa": 5.2, "kinetic_energy_and_motion": "O 49%, Ba 35%; shifts BO₃ groups"}, {"frequency_cm-1": 141, "symmetry": "Bg", "allowed_in": "Raman", "gruneisen_parameter": 1.9, "slope_cm-1_per_GPa": 3.4, "kinetic_energy_and_motion": "O 60%, Ba 35%"}, {"frequency_cm-1": 148, "symmetry": "Au", "allowed_in": "infrared", "gruneisen_parameter": 2.7, "slope_cm-1_per_GPa": 5.0, "kinetic_energy_and_motion": "O 43%, Ba 35%"}, {"frequency_cm-1": 169, "symmetry": "Bu", "allowed_in": "infrared", "gruneisen_parameter": 1.8, "slope_cm-1_per_GPa": 3.7, "kinetic_energy_and_motion": "O 41%, Ba 35%, Ca 15%"}, {"frequency_cm-1": 171, "symmetry": "Ag", "allowed_in": "Raman", "gruneisen_parameter": 0.96, "slope_cm-1_per_GPa": 2.1, "kinetic_energy_and_motion": "O 64%, Ba 32%"}, {"frequency_cm-1": 194, "symmetry": "Bg", "allowed_in": "Raman", "gruneisen_parameter": 1.32, "slope_cm-1_per_GPa": 3.2, "kinetic_energy_and_motion": "O 99%; turns BO₃ groups"}, {"frequency_cm-1": 208, "symmetry": "Au", "allowed_in": "infrared", "gruneisen_parameter": 1.26, "slope_cm-1_per_GPa": 3.3, "kinetic_energy_and_motion": "O 86%; turns BO₃ groups"}, {"frequency_cm-1": 216, "symmetry": "Bu", "allowed_in": "infrared", "gruneisen_parameter": 0.99, "slope_cm-1_per_GPa": 2.7, "kinetic_energy_and_motion": "O 75%, Ca 22%; turns BO₃ groups"}, {"frequency_cm-1": 226, "symmetry": "Au", "allowed_in": "infrared", "gruneisen_parameter": 1.1, "slope_cm-1_per_GPa": 3.1, "kinetic_energy_and_motion": "O 77%, Ca 22%; turns BO₃ groups"}, {"frequency_cm-1": 243, "symmetry": "Ag", "allowed_in": "Raman", "gruneisen_parameter": 1.65, "slope_cm-1_per_GPa": 5.0, "kinetic_energy_and_motion": "O 86%; shifts BO₃ groups"}, {"frequency_cm-1": 264, "symmetry": "Bu", "allowed_in": "infrared", "gruneisen_parameter": 1.65, "slope_cm-1_per_GPa": 5.5, "kinetic_energy_and_motion": "Ca 62%, O 35%"}, {"frequency_cm-1": 265, "symmetry": "Bg", "allowed_in": "Raman", "gruneisen_parameter": 1.61, "slope_cm-1_per_GPa": 5.4, "kinetic_energy_and_motion": "O 92%"}, {"frequency_cm-1": 288, "symmetry": "Ag", "allowed_in": "Raman", "gruneisen_parameter": 1.83, "slope_cm-1_per_GPa": 6.6, "kinetic_energy_and_motion": "O 84%, B 16%; shifts BO₃ groups"}, {"frequency_cm-1": 303, "symmetry": "Bu", "allowed_in": "infrared", "gruneisen_parameter": 1.69, "slope_cm-1_per_GPa": 6.5, "kinetic_energy_and_motion": "Ca 73%, O 24%"}, {"frequency_cm-1": 321, "symmetry": "Au", "allowed_in": "infrared", "gruneisen_parameter": 1.85, "slope_cm-1_per_GPa": 7.5, "kinetic_energy_and_motion": "O 58%, Ca 41%"}, {"frequency_cm-1": 571, "symmetry": "Au", "allowed_in": "infrared", "gruneisen_parameter": 0.35, "slope_cm-1_per_GPa": 2.5, "kinetic_energy_and_motion": "O 90%; bends BO₃ groups"}, {"frequency_cm-1": 573, "symmetry": "Bg", "allowed_in": "Raman", "gruneisen_parameter": 0.25, "slope_cm-1_per_GPa": 1.8, "kinetic_energy_and_motion": "O 92%; bends BO₃ groups"}, {"frequency_cm-1": 586, "symmetry": "Ag", "allowed_in": "Raman", "gruneisen_parameter": 0.32, "slope_cm-1_per_GPa": 2.3, "kinetic_energy_and_motion": "O 91%; bends BO₃ groups"}, {"frequency_cm-1": 595, "symmetry": "Bu", "allowed_in": "infrared", "gruneisen_parameter": 0.4, "slope_cm-1_per_GPa": 3.0, "kinetic_energy_and_motion": "O 90%; bends BO₃ groups"}, {"frequency_cm-1": 735, "symmetry": "Bu", "allowed_in": "infrared", "gruneisen_parameter": -0.15, "slope_cm-1_per_GPa": -1.4, "kinetic_energy_and_motion": "B 83%, O 17%; bends BO₃ groups"}, {"frequency_cm-1": 776, "symmetry": "Ag", "allowed_in": "Raman", "gruneisen_parameter": 0.07, "slope_cm-1_per_GPa": 0.7, "kinetic_energy_and_motion": "B 79%, O 21%; bends BO₃ groups"}, {"frequency_cm-1": 917, "symmetry": "Bu", "allowed_in": "infrared", "gruneisen_parameter": 0.4, "slope_cm-1_per_GPa": 4.7, "kinetic_energy_and_motion": "O 100%; stretches B–O symmetrically"}, {"frequency_cm-1": 927, "symmetry": "Ag", "allowed_in": "Raman", "gruneisen_parameter": 0.42, "slope_cm-1_per_GPa": 4.9, "kinetic_energy_and_motion": "O 99%; stretches B–O symmetrically"}, {"frequency_cm-1": 1192, "symmetry": "Bg", "allowed_in": "Raman", "gruneisen_parameter": 0.41, "slope_cm-1_per_GPa": 6.2, "kinetic_energy_and_motion": "B 75%, O 25%; stretches B–O antisymmetrically"}, {"frequency_cm-1": 1210, "symmetry": "Au", "allowed_in": "infrared", "gruneisen_parameter": 0.43, "slope_cm-1_per_GPa": 6.6, "kinetic_energy_and_motion": "B 77%, O 23%; stretches B–O antisymmetrically"}, {"frequency_cm-1": 1221, "symmetry": "Ag", "allowed_in": "Raman", "gruneisen_parameter": 0.34, "slope_cm-1_per_GPa": 5.2, "kinetic_energy_and_motion": "B 75%, O 25%; stretches B–O antisymmetrically"}, {"frequency_cm-1": 1228, "symmetry": "Bu", "allowed_in": "infrared", "gruneisen_parameter": 0.37, "slope_cm-1_per_GPa": 5.7, "kinetic_energy_and_motion": "B 75%, O 25%; stretches B–O antisymmetrically"}], "bulk_modulus_GPa": 79, "percent_change_of_axes_for_1_percent_of_volume": {"a": 0.19, "b": 0.16, "c": 0.59}}, "structure": {"cell": {"a": 9.674, "b": 5.446, "c": 6.64, "beta": 119.52}, "sites": [["Ba", "4i", 0.2115, 0, 0.6843], ["Ca", "2a", 0, 0, 0], ["B", "4i", 0.4371, 0, 0.2449], ["O", "4i", 0.2771, 0, 0.1763], ["O", "8j", 0.0176, 0.2805, 0.2733]], "relaxed_in": "r²SCAN", "starting_structure": "a measured one from the Crystallography Open Database"}, "ground_state": {"method": "r²SCAN", "program": "dft", "energy_above_hull_meV_per_atom": 0, "magnetic_order": "none"}, "notes_on_the_results": {"notes": ["A separate calculation of its harmonic spectrum, by frozen waves, found no imaginary mode at its own wavevectors."]}, "run_times": {"this_property": ["r²SCAN relaxation in a fixed cell, 7 runs (11 atoms, 288 k-points): from 9 s (4 steps) to 17 s (5 steps) on 16 vCPUs, summing to 87 s.", "r²SCAN DFPT Γ-point phonons with their ground state, 3 runs (11 atoms, 60 k-points): 13 to 19 s each on 16 vCPUs (AMD EPYC), summing to 45 s.", "Together these used 35 vCPU-minutes."]}}